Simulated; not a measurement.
{"formula": "ZrOs2", "space_group": "P6_3/mmc", "property": "optical response and colour of a metal", "method": {"name": "r²SCAN", "program": "dft", "known_error": "In our tests on 21 metals, its reflectance near 633 nm missed the measured one by 4 percentage points in the median, but by 19 to 28 in copper, TiN and AuAl₂, and in an earlier test by 38 in VN."}, "notes": ["The spectrum is that of independent particles, without local fields or spin–orbit coupling. The free electrons' damping isn't calculated, but taken as 0.1 eV. The transitions between bands are smeared by 0.1 eV, and their lifetimes, which would smooth peaks and dips, are left out.", "A reflectance is a flat surface's at normal incidence, and the colour is that of its mirror reflection in daylight. They and ε are means over polarisations. The film is free-standing and has that mean ε, and the sunlight is AM1.5G. The sphere is far smaller than the wavelength, and a value for a range is a mean over photon energy.", "The lowest plasmon is taken as the first energy at which ε₁ rises through zero with an ε₂ under 2, or under 5 if that zero is sharp. The strongest peak of energy loss can lie far higher. Over 8 eV ε₁ often grazes zero, so the plasmon can be many eV wide, and another zero could have counted. Its energy hasn't been tested against measurement."], "caution": "The crystal's structure or ground state is in some doubt; see the notes after the results.", "structure": {"cell": {"a": 5.197, "c": 8.585}, "sites": [["Zr", "4f", "1/3", "2/3", 0.0672], ["Os", "2a", 0, 0, 0], ["Os", "6h", 0.8277, 0.6554, 0.25]], "relaxed_in": "r²SCAN", "starting_structure": "a measured one from the Crystallography Open Database"}, "values": {"unscreened_plasma_energy_of_free_electrons_eV": 3.05, "least_unscreened_plasma_energy_over_polarisations_eV": 2.69, "polarisation_of_plasmon_and_onset": "along c", "lowest_plasmon_eV": 16.67, "interband_onset_eV": null, "reflectance_percent": {"450 nm": 58, "550 nm": 62, "633 nm": 65, "650 nm": 65}, "permittivity_at_633_nm": {"ε1": -3.7, "ε2": 36}, "interband_ε2": {"0.5 eV": 128, "0.75 eV": 79, "1 eV": 59, "1.25 eV": 51, "1.5 eV": 39, "2 eV": 34, "3 eV": 20, "5 eV": 12}, "plasmonic_quality_−ε1/ε2_at_633_nm": 0.1, "colour_CIELAB": {"L*": 83, "a*": 0, "b*": 3, "C*": 3}, "sunlight_absorbed_by_an_opaque_piece_percent": 35, "daylight_through_a_10_nm_film_percent": 13, "width_of_hyperbolic_range_eV": 0.0, "absorption_of_a_small_sphere_in_water_um2_per_um3": {"400 to 700 nm": 10, "700 to 1350 nm": 3.2}, "mean_interband_ε2_from_800_to_2500_nm": 66}, "ground_state": {"method": "r²SCAN", "program": "dft", "energy_above_hull_meV_per_atom": 0, "magnetic_order": "none"}, "notes_on_the_results": {"notes": ["The free electrons' plasma energy is 3.05 eV (2.7 across c and 3.7 along c). The plasmon is given for light polarised along c, where the crystal conducts best. That polarisation's ε₁ first rises through zero at 4.04 eV, but with an ε₂ of 12 that is too damped to count as a plasmon. The lowest zero that is sharp, or has little loss, is the plasmon at 16.67 eV.", "For light polarised along c, the ε₂ of the transitions between bands is already over 1 at 0.3 eV, the lowest energy that is looked at, so no onset is given. A clear window, in which it stays under 1 just above the plasmon, is looked for only where the plasmon lies under 5 eV.", "At 633 nm, depending on the polarisation, it reflects 66% across c and 62% along c, a contrast of 3 points by the unrounded values.", "The absorption of a small sphere of it in water has no strong, clear peak between 0.5 and 5 eV, but rises to 42 μm² per μm³ by 5 eV. The sphere's plasmon needs ε₁ near −3.5 and a small ε₂.", "From 1.44 eV to 1.91 eV, ε₁ is negative for one polarisation and positive for another, and that is the widest of several such stretches. But to count as hyperbolic it has to be larger in size than ε₂ in both, and no such range is 0.05 eV wide. Within that stretch it comes nearest at 1.72 eV, where ε is 9.2 + 38i across c and −10 + 32i along c.", "The remaining notes are on the crystal's structure and ground state.", "Learned potentials relaxed some other structures of this formula and put them higher, and DFT didn't calculate them, so one may still be lower."]}, "run_times": {"this_property": ["r²SCAN single point with independent-particle optics (12 atoms, 405 k-points, 120 empty bands): 29 min on 4 vCPUs (AMD EPYC)."]}}